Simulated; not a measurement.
{"formula": "IrPdSn4", "space_group": "P4/mmm", "property": "Mössbauer parameters", "of": {"nucleus": "119Sn"}, "method": {"name": "r²SCAN", "program": "dft", "known_error": "In our tests its isomer shifts missed 27 measured ones by 0.12 mm/s on average, and its splittings were typically a quarter off, and too large for tin(II)."}, "notes": ["The parameters are for atoms at rest. Velocities are for the γ ray of 23.87 keV. The splitting has the sign of eQVzz, for the excited level's tabulated quadrupole moment Q of −132 mb (Stone, IAEA, INDC(NDS)-0833, 2021).", "The isomer shift is against CaSnO₃ or SnO₂, from the density at the nucleus by a straight line that is fitted to the measured shifts of 27 sites. How well it ranks similar crystals hasn't been tested.", "Spin–orbit coupling is left out, which can move the gradients at and beside Ir and Sn. In our tests it moved some heavy elements' by next to nothing, and Bi's in Bi₂Se₃ by over half.", "Where the asymmetry is near 1, the signs and Vzz's axis say little."], "structure": {"cell": {"a": 4.538, "c": 6.396}, "sites": [["Ir", "1a", 0, 0, 0], ["Pd", "1d", 0.5, 0.5, 0.5], ["Sn", "4i", 0, 0.5, 0.2467]], "relaxed_in": "r²SCAN", "starting_structure": "a calculated one from the Alexandria database"}, "values": {"sites": {"Sn": {"isomer_shift_mm_per_s": 1.89, "quadrupole_splitting_mm_per_s": -0.54, "Vzz_1e21_V_per_m2": 5.74, "asymmetry": 0.96, "Vzz_axis": "at right angles to c"}}}, "ground_state": {"method": "r²SCAN", "program": "dft", "energy_above_hull_meV_per_atom": 0, "magnetic_order": "none"}, "notes_on_the_results": {"notes": ["By Löwdin's projections, Sn's valence shell holds 1.42 s and 2.55 p electrons, of which the p orbital along the axis of Vzz holds 0.82 electrons, and the two across it 0.86 each on average. These counts move charge from anions to cations, so they compare only between sites with like neighbours, and to about 0.03 electron. In our tests an imbalance of under 0.2 electron followed the gradient poorly. In a few test crystals an s electron was worth about +3.6 mm/s of shift, and a p electron −0.4."]}, "run_times": {"this_property": ["r²SCAN single point with electric field gradients (6 atoms, 2,916 k-points): 10 s on 16 vCPUs (AMD EPYC).", "r²SCAN single point with electric field gradients (6 atoms, 1,372 k-points): 16 s on 4 vCPUs (AMD EPYC).", "r²SCAN single point (6 atoms, 640 k-points): 15 s on 4 vCPUs (AMD EPYC).", "Together these used 4.7 vCPU-minutes."]}}